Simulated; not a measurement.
{"formula": "Y2CoGe2", "space_group": "C2/m", "property": "magnetic ordering temperature, exchange couplings and magnons", "method": {"name": "r²SCAN linear response, with a classical Monte Carlo", "program": "The DFT code and UppASD 6.0.2"}, "notes": ["These values belong to the calculated collinear order, which may well not be the real one, and another order would have others.", "The spins are turned slightly, with all the electrons free to relax, and the energy is mapped on E = −Σ J e·e over pairs of unit vectors, so a positive J favours parallel spins.", "The response is on a k-mesh of 540 points, with 112 empty bands and a smearing of 0.1 eV.", "The model leaves out anisotropy, which can hold a collinear order against a small gain.", "The Curie–Weiss temperature is much rougher than an ordering temperature, and can have the wrong sign where couplings compete.", "A coupling's neighbours are the number of such pairs that an atom of its first site has, on average.", "An element's sites are numbered as they come in the structure.", "The remaining notes are on the crystal's structure and ground state.", "r²SCAN puts the magnetic metals Cr, Fe and Co too low in energy beside many of their compounds, so one that has been made can seem unstable, most of all where that element is among its competing phases.", "r²SCAN can give a metal moments that are too large, or that the real one lacks, and can choose the wrong order."], "caution": "Some of these results are doubtful; see the notes after them.", "values": {"curie_temperature_K": null, "mean_field_temperature_K": null, "curie_weiss_temperature_K": 133, "model_keeps_the_order": false, "magnon_bandwidth_meV": null, "mean_spins_within_spheres_μB": {"Co": 1.21}, "chief_couplings": [{"pair": "Co–Co", "distance_Å": 3.22, "neighbours": 2, "J_meV": 24.0}, {"pair": "Co–Co", "distance_Å": 4.22, "neighbours": 2, "J_meV": -5.0}, {"pair": "Co–Co", "distance_Å": 5.03, "neighbours": 1, "J_meV": -1.1}, {"pair": "Co–Co", "distance_Å": 5.66, "neighbours": 4, "J_meV": -0.5}, {"pair": "Co–Co", "distance_Å": 6.73, "neighbours": 1, "J_meV": 5.3}, {"pair": "Co–Co", "distance_Å": 6.78, "neighbours": 2, "J_meV": -1.7}, {"pair": "Co–Co", "distance_Å": 9.82, "neighbours": 2, "J_meV": -1.4}]}, "structure": {"cell": {"a": 10.502, "b": 4.217, "c": 10.232, "beta": 118.97}, "sites": [["Y", "4i", 0.0044, 0, 0.3311], ["Y", "4i", 0.1856, 0, 0.1035], ["Co", "4i", 0.2738, 0, 0.6287], ["Ge", "4i", 0.3468, 0, 0.431], ["Ge", "4i", 0.4908, 0, 0.1277]], "relaxed_in": "r²SCAN", "starting_structure": "a calculated one, made by putting other elements into a structure from the Materials Project or the Crystallography Open Database and relaxing it with the learned potential PET-OMat"}, "ground_state": {"method": "r²SCAN", "program": "dft", "energy_above_hull_meV_per_atom": 16, "magnetic_order": "ferromagnetic"}, "notes_on_the_results": {"notes": ["In this calculation it is a metal. The moment on Y2 (0.18 μB) counts as induced, and not as a spin.", "All of one atom's couplings add up to: Co +34.4 meV. The model fades them out between 7 and 14 Å, and each sum is of the faded ones, though the chief couplings are given whole.", "Cooled in UppASD, the model ends in a spiral with a period of about 9.2 Å, 7.2 meV per spin below this order. That gain is 29.6% of the cooled state's energy. In that state the Co–Co pairs at 3.22 Å that are parallel in this order have a mean cosine of +0.74, and the Co–Co pairs at 4.22 Å that are parallel in this order have a mean cosine of +0.12.", "In a classical Monte Carlo (UppASD) the cooled state orders at 79 K, against 187 K in mean field. Since that state isn't the collinear order that was calculated, neither of its temperatures is given as a value. Couplings from small turns may not hold so far from the calculated order, so they suggest only that turning some spins would lower it."]}, "run_times": {"this_property": ["r²SCAN single point (10 atoms, 100 k-points, spin-polarised, light settings): 22 s on 4 vCPUs (AMD EPYC).", "r²SCAN single point with exchange couplings (10 atoms, 540 k-points, spin-polarised): 43 min on 16 vCPUs (AMD EPYC).", "UppASD, classical Heisenberg Monte Carlo temperature scan with the model's ground state (2 spins and 122 couplings per cell, supercells of some thousands of spins): 44 s on 16 vCPUs (AMD EPYC).", "Together these used 12 vCPU-hours."]}}